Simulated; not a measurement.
{"formula": "Pt9AgZn2", "space_group": "P4/mmm", "property": "optical response and colour of a metal", "method": {"name": "r²SCAN", "program": "dft", "known_error": "In our tests on 21 metals, its reflectance near 633 nm missed the measured one by 4 percentage points in the median, but by 19 to 28 in copper, TiN and AuAl₂, and in an earlier test by 38 in VN."}, "notes": ["The spectrum is that of independent particles, without local fields or spin–orbit coupling. The free electrons' damping isn't calculated, but taken as 0.1 eV. The transitions between bands are smeared by 0.1 eV, and their lifetimes, which would smooth peaks and dips, are left out.", "A reflectance is a flat surface's at normal incidence, and the colour is that of its mirror reflection in daylight. They and ε are means over polarisations. The film is free-standing and has that mean ε, and the sunlight is AM1.5G. The sphere is far smaller than the wavelength, and a value for a range is a mean over photon energy.", "The lowest plasmon is taken as the first energy at which ε₁ rises through zero with an ε₂ under 2, or under 5 if that zero is sharp."], "values": {"unscreened_plasma_energy_of_free_electrons_eV": 5.22, "least_unscreened_plasma_energy_over_polarisations_eV": 5.1, "polarisation_of_plasmon_and_onset": "none, as they are those of the mean ε", "lowest_plasmon_eV": null, "interband_onset_eV": null, "reflectance_percent": {"450 nm": 63, "550 nm": 68, "633 nm": 72, "650 nm": 72}, "permittivity_at_633_nm": {"ε1": -16, "ε2": 22}, "interband_ε2": {"0.5 eV": 108, "0.75 eV": 69, "1 eV": 64, "1.25 eV": 36, "1.5 eV": 31, "2 eV": 21, "3 eV": 11, "5 eV": 4.6}, "plasmonic_quality_−ε1/ε2_at_633_nm": 0.75, "colour_CIELAB": {"L*": 86, "a*": 1, "b*": 5, "C*": 5}, "sunlight_absorbed_by_an_opaque_piece_percent": 27, "daylight_through_a_10_nm_film_percent": 21, "width_of_hyperbolic_range_eV": 0.0, "absorption_of_a_small_sphere_in_water_um2_per_um3": {"400 to 700 nm": 15, "700 to 1350 nm": 2.9}, "mean_interband_ε2_from_800_to_2500_nm": 56}, "structure": {"cell": {"a": 3.93, "c": 11.705}, "sites": [["Pt", "1a", 0, 0, 0], ["Pt", "2e", 0, 0.5, 0.5], ["Pt", "2g", 0, 0, 0.3365], ["Pt", "4i", 0, 0.5, 0.1732], ["Ag", "1c", 0.5, 0.5, 0], ["Zn", "2h", 0.5, 0.5, 0.3355]], "relaxed_in": "r²SCAN", "starting_structure": "a calculated one from the Alexandria database"}, "ground_state": {"method": "r²SCAN", "program": "dft", "energy_above_hull_meV_per_atom": 23, "magnetic_order": "none"}, "notes_on_the_results": {"notes": ["The free electrons' plasma energy is 5.22 eV (5.3 across c and 5.1 along c). The mean ε₁ first rises through zero at 5.42 eV, but with an ε₂ of 4.8 that is too damped to count as a plasmon. With such a loss a zero counts only if its width is under a fifth of its energy, and this one's width is more than that energy. The mean ε has no plasmon up to 24 eV.", "The mean ε₂ of the transitions between bands is already over 1 at 0.3 eV, the lowest energy that is looked at, so no onset is given.", "The absorption of a small sphere of it in water has no strong, clear peak between 0.5 and 5 eV, but rises to 100 μm² per μm³ by 5 eV. The sphere's plasmon needs ε₁ near −3.5 and a small ε₂.", "From 6.27 eV to 6.65 eV, ε₁ is negative for one polarisation and positive for another, and that is the widest of several such stretches. But to count as hyperbolic it has to be larger in size than ε₂ in both, and no such range is 0.05 eV wide. Within that stretch it comes nearest at 6.56 eV, where ε is −0.29 + 4.9i across c and 0.23 + 4.9i along c."]}, "run_times": {"this_property": ["r²SCAN single point with independent-particle optics (12 atoms, 324 k-points, 162-point k-mesh for the optics, 206 bands, k·p interpolation between the k-points): 5.0 min on 4 vCPUs (Intel Xeon)."]}}